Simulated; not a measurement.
{"formula": "BaYCuTe3", "space_group": "Cmcm", "property": "point defect", "of": {"defect": "La on Ba's site"}, "method": {"name": "r²SCAN+rVV10 supercell at one k-point, searched from several starting structures in PBEsol, corrected for its size, and set against HSE06's band edges", "program": "VASP 6.6.1, with our DFT code for the band edges and the permittivity, and pydefect 0.10.1 for the correction"}, "notes": ["Charges from +1 to −1 were calculated, in a supercell of 48 atoms whose images lie 9.9 Å apart. There, at one mean-value k-point, away from Γ, VASP relaxed eleven defect structures with PBEsol, and then, with r²SCAN+rVV10, the best at each charge that the defect held. A relaxation stops, often at its first step in the second functional, once it is predicted to gain under 4 meV more in the first or 8 meV in the second, and that gain is counted. One that runs out of steps may have up to 50 meV left. The size correction (after Kumagai and Oba) uses a static permittivity of 13.5 to 17.6 by axis.", "Only the nearest neighbours are listed, so longer bonds may be left out.", "The remaining notes are on the crystal's structure and ground state.", "r²SCAN+rVV10 puts Cu's and Ag's filled d levels too high, so such a compound's gap is typically 0.6 to 1.1 eV too narrow, and can close.", "With spin–orbit coupling a gap in r²SCAN+rVV10 is usually too narrow, so it needn't be nearer the real one than the gap without."], "caution": "Some of these results are doubtful; see the notes after them.", "structure": {"cell": {"a": 4.41, "b": 14.79, "c": 11.355}, "sites": [["Ba", "4c", 0, 0.2507, 0.25], ["Y", "4a", 0, 0, 0], ["Cu", "4c", 0, 0.5334, 0.25], ["Te", "4c", 0, 0.9306, 0.25], ["Te", "8f", 0, 0.3625, 0.5613]], "relaxed_in": "r²SCAN+rVV10", "starting_structure": "a measured one from the Crystallography Open Database"}, "values": {"host_band_gap_eV": 1.16, "stable_charges": [1, 0], "transition_levels": [{"charges": "+1/0", "above_valence_band_eV": 1.13, "below_conduction_band_eV": 0.03, "kind": "shallow donor"}], "formation_energy_with_fermi_level_at_valence_band_top_eV": {"+1": -0.18, "0": 0.95}, "formation_energy_with_fermi_level_in_mid_gap_eV": 0.4, "growth_for_these_energies": {"favours_the_defect": "most", "chemical_potentials_from_elements_at_0_K_eV": {"La": -4.22, "Ba": -4.13}, "in_equilibrium_with": ["elemental Cu", "solid BaY₂Te₄ from the Materials Project", "solid LaTe₂ from the Materials Project"]}}, "ground_state": {"method": "r²SCAN+rVV10", "program": "our DFT code", "energy_above_hull_meV_per_atom": 0, "magnetic_order": "none"}, "notes_on_the_results": {"notes": ["Aligned by the mean electrostatic potential, HSE06's valence-band top lies 0.36 eV below r²SCAN+rVV10's, and its conduction-band bottom 0.06 eV above r²SCAN+rVV10's, whose gap is 0.74 eV with the supercell's settings. These values leave out spin–orbit coupling, which narrows the ground state's gap by 0.19 eV. Unless it is said below, a deep level stays put while those edges move, so its depth changes by that edge's shift.", "The level (+1/0) is shallow: no deeper state of its electron was found by a search that began in PBEsol, and a hydrogen-like model with a calculated band mass of 0.51 free-electron masses binds it by roughly 0.029 eV.", "At a charge of +1, it has 8 Te at 3.34 to 3.89 Å and 3 Cu at 3.78 to 4.23 Å, where Ba had 8 Te at 3.46 to 3.90 Å and 3 Cu at 3.90 to 4.18 Å.", "Where La has a partly filled d or f shell, its levels are less sure, since r²SCAN misplaces such a shell. At a charge of −1 the extra electrons spread widely from each of the search's usual starting structures that settled in PBEsol, whose conduction band lies too low. So four distorted starting structures were relaxed again at a k-point where that band lies 0.51 eV higher. None gave a settled structure with those electrons localised in the gap. A DX centre isn't ruled out.", "With the Fermi level at the valence-band top, the formation energy is 2.52 eV at a charge of −1. By these runs that charge is never stable, and in a larger cell the defect may not keep it.", "With the Fermi level less than 0.18 eV above the valence-band top its energy is below zero, so it would form until it had pushed the Fermi level back."], "on_the_method": {"known_error": "Twenty donors' levels were 0.15 eV from measured ones on average, but the seven deeper than 0.1 eV were 0.4 off and the worst 1.4; formation energies were 0.5 eV off for Schottky and Frenkel pairs, nearly all in halides, and a like calculation of neutral oxygen vacancies was 0.8 eV off."}}, "run_times": {"this_property": ["Our DFT code, r²SCAN single point, 2 runs (12 atoms): 10 s (24 k-points) and 18 s (120 k-points) on 4 vCPUs (AMD EPYC).", "Our DFT code, r²SCAN single point with band energies (12 atoms, 80 k-points, bands at 82 k-points): 15 s on 16 vCPUs (AMD EPYC).", "Our DFT code, r²SCAN single point with band energies (12 atoms, 80 k-points, bands at 17 k-points): 11 s on 4 vCPUs (AMD EPYC).", "Our DFT code, HSE06 single point with band energies (12 atoms, 48 k-points, bands at 1 k-point): 3.0 min on 16 vCPUs (AMD EPYC).", "Our DFT code, HSE06 single point (12 atoms, 48 k-points): 2.6 min on 16 vCPUs (AMD EPYC).", "Our DFT code, r²SCAN single point with band energies (12 atoms, 81 k-points, bands at 4 k-points): 20 s on 4 vCPUs (AMD EPYC).", "Our DFT code, r²SCAN DFPT Γ-point phonons, permittivity and Born charges with their ground state (12 atoms, 80 k-points, 605-point k-mesh for the density and further k-points of its own for the field's response): 2.7 min on 16 vCPUs (AMD EPYC).", "pydefect, finite-size charge corrections, 12 runs: 2 to 3 s each on 4 vCPUs (AMD EPYC), summing to 27 s.", "Its runs, timed or not, include those on the perfect crystal, and any on an element, but not those behind its hull of competing phases."]}}